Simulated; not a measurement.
{"formula": "Ca4Nb2O9", "space_group": "P2_1/c", "property": "surface energy and band edges", "of": {"face": "(0 0 1)", "termination": "half a plane of O, with CaO at 0.25 Å beneath it as cut"}, "method": {"name": "r²SCAN on a slab, with HSE06 for the band edges that are marked so", "program": "dft", "known_error": "In our tests on ten faces, ionisation energies were on average 0.4 eV off in HSE06 and 0.8 in r²SCAN, and up to 1.1 and 1.7 too low (MgO), and seven faces' affinities 0.3 and 0.4 eV off on average, and up to 0.9 and 1.2; the surface energy is untested."}, "notes": ["The band edges are the crystal's own, and leave out the face's states in the gap.", "The cut leaves half of one plane on each side, and a face that ends in a whole plane can have very different values.", "The cut breaks 14.8 Ca–O (2.33 to 2.78 Å) and 11.1 Nb–O (2.12 to 2.18 Å) bonds per nm², for the two new faces together.", "The slab is bare and stoichiometric. A learned potential (PET-OMat) chose its cut and starting positions, from which r²SCAN relaxed it, with its middle held. A reconstruction may have been missed.", "The remaining notes are on the crystal's structure and ground state.", "In a wide-gap oxide of Ti, V, Nb, Ta, Mo or W, the gap in r²SCAN is typically 0 to 15% below the measured edge of absorption, by our tests."], "caution": "Some of these results are doubtful; see the notes after them.", "structure": {"cell": {"a": 9.82, "b": 5.522, "c": 17.049, "beta": 123.98}, "sites": [["Ca", "2a", 0, 0, 0], ["Ca", "2d", 0.5, 0, 0.5], ["Ca", "4e", 0.0449, 0.0204, 0.3917], ["Ca", "4e", 0.2865, 0.5022, 0.7705], ["Ca", "4e", 0.3776, 0.0165, 0.0738], ["Nb", "4e", 0.1768, 0.5103, 0.3371], ["Nb", "4e", 0.3301, 0.5082, 0.1621], ["O", "4e", 0.0474, 0.7005, 0.7502], ["O", "4e", 0.1244, 0.616, 0.4246], ["O", "4e", 0.1714, 0.1699, 0.5515], ["O", "4e", 0.1995, 0.7019, 0.6291], ["O", "4e", 0.2232, 0.0926, 0.7342], ["O", "4e", 0.2636, 0.2096, 0.4026], ["O", "4e", 0.3798, 0.6778, 0.3989], ["O", "4e", 0.4435, 0.6183, 0.1066], ["O", "4e", 0.479, 0.2133, 0.2175]], "relaxed_in": "r²SCAN", "starting_structure": "a calculated one from the Materials Project", "slab": {"atoms": 120, "thickness_A": 28.3, "surface_cell": {"a": 5.52, "b": 9.82, "gamma": 90.0}}}, "values": {"surface_energy_J_per_m2": 1.39, "ionisation_energy_eV": 6.89, "electron_affinity_eV": 2.99, "ionisation_energy_hse06_eV": 7.65, "electron_affinity_hse06_eV": 2.7, "gap_at_face_eV": 3.07, "filled_surface_states_above_valence_top_eV": 0.83, "tensile_surface_stress_averaged_over_directions_N_per_m": -1.7, "outer_atoms_move_out_from_slab_middle_A": {"O": 0.21}}, "ground_state": {"method": "r²SCAN", "program": "dft", "energy_above_hull_meV_per_atom": 0, "magnetic_order": "none"}, "notes_on_the_results": {"notes": ["Relaxing moves O atoms by up to 1.2 Å, so the values are of a face that has rearranged, and may no longer end as it was cut.", "Another cut of this face gives 1.21 J/m², as the mean of its two sides."]}, "run_times": {"this_property": ["The learned potential PET-OMat, first guess at the structure, which DFT may not use (60 atoms): 8 s on 4 vCPUs (Intel Xeon).", "The learned potential PET-OMat, screening and relaxations of candidate slabs, 4 runs: from 2.9 min (at most 128 atoms, 1 face) to 21 min (at most 200 atoms, 5 faces) on 16 vCPUs (AMD EPYC), summing to 48 min.", "r²SCAN relaxation in a fixed cell (120 atoms, 3 k-points, cell with vacuum, 9 steps): 6 s on one H100 GPU.", "r²SCAN relaxation in a fixed cell, 7 runs (cell with vacuum): from 37 s (60 atoms, 6 k-points, 8 steps) to 3.9 min (180 atoms, 6 k-points, 7 steps) on 16 vCPUs (AMD EPYC), summing to 14 min.", "r²SCAN single point, 15 runs: from 21 s (60 atoms, 24 k-points) to 3.8 min (180 atoms, 8 k-points, cell with vacuum) on 16 vCPUs (AMD EPYC), summing to 18 min.", "r²SCAN single point (60 atoms, 20 k-points): 88 s on 4 vCPUs (Intel Xeon Platinum 8375C).", "r²SCAN single point with band energies, 6 runs: from 11 s (60 atoms, 8 k-points, bands at 1 k-point) to 8.4 min (180 atoms, 8 k-points, bands at 18 k-points, cell with vacuum) on 16 vCPUs (AMD EPYC), summing to 24 min.", "HSE06 single point with band energies (60 atoms, 8 k-points, bands at 4 k-points): 65 s on 32 vCPUs (Intel Xeon).", "HSE06 single point, 2 runs (120 atoms, 3 k-points, cell with vacuum): 71 min to 1.8 h each on 32 vCPUs.", "HSE06 single point, 2 runs (60 atoms, 6 k-points, cell with vacuum): 19 to 31 min each on 16 vCPUs (AMD EPYC).", "Together these used 136 vCPU-hours and 6 s of an H100.", "These runs were for 4 cuts of its faces together."]}}